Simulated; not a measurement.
{"fragment": "IrCl3", "formula": "IrCl3", "covered_by": "Cl*, 12 in the cell, or 7.6 a nm²", "face": "IrSi(011)", "about": "Part of a network of reactions for the thermal atomic layer deposition of IrSi on itself. The slab was cut from the crystal at rev-vdW-DF2's lattice (a = 5.556, b = 3.295, c = 6.265 Å), and is 7.4 Å thick, with its lowest 50% of atoms held and Si outermost. In rev-vdW-DF2 it had the lowest surface energy, by only 1 to 3%, of 38 endings of 9 low-index faces that aren't polar, each in its smallest cell, at chemical potentials midway between those of the film's equilibria with its two neighbouring solids. In rev-vdW-DF2's tests of this slab with Cl, CO and an adatom, a finer k-mesh than the energies' moved an energy of adsorption by up to 0.03 eV (1.6%), and more held layers by 0.07 eV (4.1%), where the percentages are of those energies' mean size.", "method": "Plane-wave PAW DFT in our DFT code. rev-vdW-DF2 made the structures and vibrations, from starts that learned potentials proposed, and r²SCAN+rVV10, optB88-vdW and RPBE are single points on those structures. optB88-vdW is close kin to rev-vdW-DF2, so their agreement shows little. RPBE has no dispersion, so it binds large fragments too weakly, to the slab and to each other. A star marks what is adsorbed. Energies are electronic, with no zero-point energy unless they say so. PET-MAD ran with D3 dispersion. The slab is Ir48Si48, with its lowest 48 atoms held, in a cell of 1.57 nm² by 25 Å, with a dipole correction. Its k-mesh is 2×2 shifted for structures and 2×2 shifted for energies, which are extrapolated from a Gaussian smearing of 0.2 eV. Each energy had a search for lower electronic states. rev-vdW-DF2's also tested for a magnet, and the other methods have spin only where it found one. In a bond or a structure the slab's atoms are marked (s) and the layer's (l), and z is from the slab's highest atom under the layer alone. Atoms count as bonded within 1.22 times the sum of their covalent radii plus 0.1 Å, and hollows of different stacking aren't told apart. Wavenumbers are with the slab held still, so by the reduced mass the stretch of a bond to one of its atoms is too low, by up to about half where that atom is much the lighter. The layer is held still too, so the stretch of a heavy atom's bond to one of its light atoms can be several times too low. The layer's copies are spectators, and whatever the equation names is added to them. Every structure has that same count, which stay whole on the slab but are arranged anew, and its energy is taken against the layer alone, as its own search arranged it, which needn't be the lowest way. What is added can squeeze the spectators into the rest of a small cell, which can cost more than on a wide face at this coverage. Only a metal atom that is added, bare or in a complex, may bond to spectators, and not if one of its ligands is their like. Any other bond to one counts as another species, and so as another step. Whether such a layer would form, or last at a process's temperature, isn't tested here.", "the_layer_alone_in_rev-vdW-DF2": {"copies_by_their_bonds": {"Cl to 1 Si": 8, "Cl to 2 Ir": 4}}, "known_errors": ["Against 9 binding energies of H, O and small molecules on Ru, Rh and Ir, derived from measurements, the mean absolute error was 0.33 eV (29% of the mean size) in rev-vdW-DF2, 0.49 (43%) in r²SCAN+rVV10, 0.33 (29%) in optB88-vdW and 0.29 (25%) in RPBE. In rev-vdW-DF2, all of them were too strong. RPBE's error is mostly that of NH₃ and two alkanes, which it binds too weakly or not at all. In rev-vdW-DF2, 7 differences between them of over 0.2 eV (0.61 on average) were 25% off, and 100% had the right sign. So rev-vdW-DF2 missed our pass mark (0.2 eV and 25%, with differences under 50% off and 85% right in sign). Trends between faces are barely tested. No measured case had a halogen, a precursor or a large ligand, or was on Mo or a compound.", "In all 26 whole reactions that were checked against tabulated enthalpies (of metal halides, carbonyls and RuO₄), all four methods put the way from the gaseous precursor to the film too far uphill, by a mean 1.6 to 1.9 eV a molecule (47% to 57% of the mean size). Their spread doesn't show this error, and how it's shared among the steps is unknown.", "That check is of clean faces. Among spectators only two values were checked, water's binding among O on Ru and CO's barrier to burning among O on Rh (with 0.44 of a layer, against the measured 0.5), and the mean absolute error was 0.18 eV (20% of the mean size) in rev-vdW-DF2, 0.33 (37%) in r²SCAN+rVV10, 0.18 (21%) in optB88-vdW and 0.27 (30%) in RPBE. These are too few for a pass.", "A lower arrangement may exist. A fragment that is no step's reactant has seldom had such a start.", "Of 161 random states and tops on covered faces, a search twice as long from another seed found one lower by over 0.1 eV for 29 (18%), by 1.12 eV at most, and only a higher one for 25. It found one for 1 of the 2 that had none.", "In 14 random cases with no spin in the narrower cells, VASP's r²SCAN+rVV10 gave the saddles' heights over their two ends within 0.008 eV of this program's on average (1.0% of their mean size), and 0.04 eV at worst."], "search": "The learned potential PET-MAD relaxed 56 starts, and then 32 changes to the lowest. The starts brought the free molecule down onto the layer or into a hole in it, or took its poses from the clean face, so a lower form may lie behind a barrier. One more had DFT's state on the clean face, held while the spectators settled. Some were set aside, as it bonded to a spectator (22 starts); it broke up (1 start). Another learned potential relaxed the lowest again. DFT relaxed 6 of the proposed structures.", "reaction": "IrCl3(g) → IrCl3*", "its_energy_eV": {"covered": {"rev-vdW-DF2": -2.68, "r²SCAN+rVV10": -2.53, "optB88-vdW": -2.68, "RPBE": -0.2, "range": "2.48 eV, 123% of their mean size (0.15 eV without RPBE)", "signs": "agree"}, "clean": {"rev-vdW-DF2": -4.75, "r²SCAN+rVV10": -4.98, "optB88-vdW": -4.71, "RPBE": -3.36}}, "rise_from_the_clean_face_eV": {"rev-vdW-DF2": 2.07, "r²SCAN+rVV10": 2.45, "optB88-vdW": 2.03, "RPBE": 3.15, "range": "1.12 eV, 46% of their mean size (0.42 eV without RPBE)", "signs": "agree"}, "entrance": {"about": "A rough estimate of what it costs to get through the layer. PET-MAD pressed the molecule through the layer onto the slab and lifted it off in several ways, and DFT relaxed only the highest point of the lowest one or two, with the height of its centre held and springs that keep its bonds from stretching far, which can raise it. A point whose layer then moved by over 0.8 Å is passed over, so the easiest way in may be lower. It lay 2.3 Å from the slab. That is no saddle, it includes any rearranging of the layer, and the factor has no entropy. In rev-vdW-DF2 it takes 2.9 eV/Å to hold it there, so it's on a steep slope, and the top lies elsewhere. The layer moved by up to 0.3 Å in that relaxation, so a point further in may lie higher.", "above_the_free_molecule_eV": {"r²SCAN+rVV10": 2.61, "optB88-vdW": 0.97, "RPBE": 2.88, "signs": "agree"}, "°C": [200, 300, 400], "log10_Boltzmann_factor": {"rev-vdW-DF2": [-16.7, -13.7, -11.7], "r²SCAN+rVV10": [-27.8, -23.0, -19.6], "optB88-vdW": [-10.3, -8.5, -7.2], "RPBE": [-30.6, -25.3, -21.5], "range": [20.3, 16.8, 14.3], "range_without_RPBE": [17.5, 14.5, 12.4]}}, "in_rev-vdW-DF2": {"bonded": "Ir to 2 Ir and 2 Si; Cl to 1 Ir (×2)", "bonded_on_the_clean_face": "Ir to 2 Ir and 2 Si; Cl to 1 Si; Cl to 1 Ir", "bonds_to_the_slab_Å": {"Ir1–Si(s)": [2.33, 2.47], "Ir1–Ir(s)": [2.81, 2.84], "Cl2–Ir(s)": [2.55], "Cl4–Ir(s)": [2.58]}, "own_bonds_Å": {"Ir1–Cl2": 2.37, "Ir1–Cl3": 2.26, "Ir1–Cl4": 2.4}, "bader_charge_e": -1.04, "bader_charges_e": {"Ir1": -0.04, "Cl2": -0.32, "Cl3": -0.34, "Cl4": -0.34}, "work_function_eV": {"the_layer_alone": 5.96, "with_it": 6.07}, "wavenumbers_cm-1": "35 64 107 115 120 137 154 178 227 280 303 359", "to_the_nearest_spectators_Å": ["Cl4–Cl(l) 3.38", "Cl2–Cl(l) 3.39", "Cl2–Cl(l) 3.42"]}, "doubts": ["Some of these results are doubtful; see the notes after them."], "notes_on_the_results": {"doubts": ["In rev-vdW-DF2 1 of 6 starts of IrCl3* didn't stay as they were. The lowest of those became IrCl* + 2 Cl*, 0.51 eV below the given state, which may be short-lived.", "IrCl3* on the clean face is 0.27 eV higher in rev-vdW-DF2 in the lowest pose found with no bond past the usual limit.", "In rev-vdW-DF2 2 of 6 starts of IrCl3* on the clean face didn't stay as they were. The lowest of those became IrCl* + 2 Cl*, 1.14 eV below the given state, which may be short-lived.", "On PET-MAD 63 of 112 starts of IrCl3* on the clean face broke up, so it may split as it lands. Its state is only the lowest that stayed whole."]}, "run_times": ["a search for a fragment's layers with the learned potential PET-MAD (120 atoms): 4,595 s on 16 vCPUs (AMD EPYC).", "anneals by molecular dynamics, and relaxations with a learned potential, and not DFT (108 atoms): 112 s on one shared H100.", "relaxations with a learned potential, and not DFT, 2 runs (108 to 112 atoms): 1 to 2 s each on one shared H100.", "rev-vdW-DF2 relaxation of a slab in our DFT code, 11 runs (108 to 112 atoms): 113 to 690 s each on 16 vCPUs (AMD EPYC, Intel Xeon).", "rev-vdW-DF2 single point on a slab in our DFT code, with a search for lower electronic states, 7 runs (108 to 112 atoms): 39 to 1,382 s each on 16 vCPUs (AMD EPYC, Intel Xeon).", "a search for a fragment's poses with the learned potential PET-MAD (100 atoms): 922 s on 16 vCPUs (AMD EPYC).", "a search for a fragment's poses among spectators with the learned potential PET-MAD (112 atoms): 1,074 s on 16 vCPUs (Intel Xeon).", "a search for spectators' places around a held fragment with the learned potential PET-MAD (112 atoms): 188 s on 16 vCPUs (Intel Xeon).", "r²SCAN+rVV10 single point on a slab in our DFT code, with a search for lower electronic states, 4 runs (108 to 112 atoms): 186 to 238 s each on 16 vCPUs (AMD EPYC, Intel Xeon).", "optB88-vdW single point on a slab in our DFT code, with a search for lower electronic states, 4 runs (108 to 112 atoms): 45 to 85 s each on 16 vCPUs (AMD EPYC, Intel Xeon).", "RPBE single point on a slab in our DFT code, with a search for lower electronic states, 4 runs (108 to 112 atoms): 28 to 85 s each on 16 vCPUs (AMD EPYC, Intel Xeon).", "rev-vdW-DF2 force constants of an adsorbate by finite differences in our DFT code (112 atoms): 452 s on 16 vCPUs (AMD EPYC).", "rev-vdW-DF2 relaxation with a molecule's height held in our DFT code, with the learned potential PET-MAD choosing the steps, 2 runs (112 atoms): 273 to 1,128 s each on 16 vCPUs (AMD EPYC)."]}